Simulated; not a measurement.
{"formula": "Ta2NbAu", "space_group": "P4/mmm", "property": "relaxed structure and formation energy", "method": {"name": "r²SCAN", "program": "our DFT code", "known_error": "On alloys and other crystals with few anions or none in our tests, it missed measured formation enthalpies by 0.05 eV per atom and volumes by 1.5% on average. Its competing phases and elements may have used any of our builds. Put on one zero, their energies agreed within 0.13 meV per atom in nine of ten, but about one magnetic run in fifty ended in another state."}, "notes": ["A learned potential took the relaxation's first steps, and DFT finished it. No distortion of lower symmetry was looked for, except any that an order of spins or orbitals brings, so the crystal may be unstable against one.", "The values with spin–orbit coupling rest on a further run, with no atom moved. All the others leave it out. In our tests on six compounds, our DFT code and VASP differed by 0.01 eV per atom on average in the coupling's effect on the formation energy.", "The hull is built from a list of measured and predicted phases of these elements, in the same method. Most of those were relaxed by a learned potential and then loosely by DFT, which in a few left the potential's cell as it was.", "In our tests the cohesive energies of 22 transition metals missed by 0.4 eV per atom on average, and a compound carries its elements' errors in proportion.", "The states at the Fermi level are averaged over about 0.1 eV.", "The formation energy is relative to bcc Ta, bcc Nb and fcc Au.", "Our list of phases has no other structure of this formula, so none was compared."], "values": {"formation_energy_eV_per_atom": -0.058, "energy_above_hull_meV_per_atom": 67, "cohesive_energy_eV_per_atom": 6.5, "band_gap_eV": 0.0, "states_at_fermi_level_per_eV_per_atom": 0.81, "unenhanced_sommerfeld_coefficient_mJ_per_K2_per_mol_of_atoms": 1.91, "density_g_per_cm3": 15.24, "volume_Å3_per_atom": 17.75, "magnetic_order": "none", "formation_energy_with_spin_orbit_eV_per_atom": -0.08, "band_gap_with_spin_orbit_eV": 0.0, "states_at_fermi_level_with_spin_orbit_per_eV_per_atom": 0.83, "dimensions_of_bonding": 3, "is_polar": false, "nearest_neighbours_Å": {"Ta–Nb": 2.82, "Ta–Au": 2.89}, "neighbours": {"Ta": "4 Nb at 2.82 Å, 4 Au at 2.89 Å and 6 Ta (1 at 2.99, 1 at 3.24 and 4 at 3.37 Å)", "Nb": "8 Ta at 2.82 Å, 2 Au at 3.12 Å and 4 Nb at 3.37 Å", "Au": "8 Ta at 2.89 Å, 2 Nb at 3.12 Å and 4 Au at 3.37 Å"}, "lowest_mixture_of_other_formulas": [{"formula": "Ta2NbAu2", "space_group": "I4/mmm", "share_of_atoms": 0.422, "formation_energy_eV_per_atom": -0.18, "structure_is_from": "OQMD"}, {"formula": "Ta8Au", "space_group": "I4/mmm", "share_of_atoms": 0.357, "formation_energy_eV_per_atom": -0.062, "structure_is_from": "Alexandria"}, {"formula": "TaNb12Au3", "space_group": "Pmmm", "share_of_atoms": 0.221, "formation_energy_eV_per_atom": -0.121, "structure_is_by_analogy": true}], "energy_above_that_mixture_meV_per_atom": 67}, "structure": {"cell": {"a": 3.374, "c": 6.236}, "sites": [["Ta", "2g", 0, 0, 0.2398], ["Nb", "1c", 0.5, 0.5, 0], ["Au", "1d", 0.5, 0.5, 0.5]], "relaxed_in": "r²SCAN", "before_relaxation": {"source": "a calculated one from the Alexandria database", "space_group": "P4/mmm", "cell": {"a": 3.397, "c": 6.272}, "sites": [["Ta", "2g", 0, 0, 0.2385], ["Nb", "1c", 0.5, 0.5, 0], ["Au", "1d", 0.5, 0.5, 0.5]]}}, "notes_on_the_results": {"notes": ["No lower state came from starting with parallel or opposed spins."]}, "run_times": {"relaxation_and_ground_state": ["The learned potential PET-MAD, first guess at the structure, which DFT may not use (4 atoms): 16 s on 4 vCPUs (AMD EPYC).", "Our DFT code, r²SCAN single point, 17 runs: from 4 s (4 atoms, 512 k-points, light settings) to 16 s (8 atoms, 256 k-points, spin-polarised, light settings) on 4 vCPUs (AMD EPYC), summing to 2.7 min.", "Our DFT code, r²SCAN relaxation (4 atoms, 512 k-points, 6 steps): 11 s on 4 vCPUs (AMD EPYC).", "Our DFT code, r²SCAN relaxation (4 atoms, 3,072 k-points, 5 steps): 12 s on 16 vCPUs (AMD EPYC).", "Our DFT code, r²SCAN single point with band energies (4 atoms, 640 k-points, bands at 269 k-points): 8 s on 4 vCPUs (AMD EPYC).", "Our DFT code, r²SCAN single point with density of states (4 atoms, 2,000 k-points): 16 s on 4 vCPUs (AMD EPYC).", "Our DFT code, r²SCAN+SOC single point with density of states (4 atoms, 2,000 k-points): 16 s on 16 vCPUs (AMD EPYC).", "Together these used 22 vCPU-minutes."]}}